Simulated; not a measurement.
{"formula": "Ni4Ge3Te", "space_group": "Pmm2", "property": "relaxed structure and formation energy", "method": {"name": "r²SCAN", "program": "dft", "known_error": "On alloys and other crystals with few anions or none in our tests, it missed measured formation enthalpies by 0.05 eV per atom and volumes by 1.5% on average. Its competing phases and elements may have used any of our builds. Put on one zero, their energies agreed within 0.13 meV per atom in nine of ten, but about one magnetic run in fifty ended in another state."}, "notes": ["The values with spin–orbit coupling rest on a further run, with no atom moved. All the others leave it out.", "The hull is built from a list of measured and predicted phases of these elements, in the same method. Most of those were relaxed by a learned potential and then loosely by DFT, which in a few left the potential's cell as it was.", "In our tests the cohesive energies of 22 transition metals missed by 0.4 eV per atom on average, and a compound carries its elements' errors in proportion.", "The states at the Fermi level are averaged over about 0.1 eV.", "A label such as Ni1 counts that element's sites, in the structure's order.", "The formation energy is relative to ferromagnetic fcc Ni, diamond Ge and trigonal Te.", "Our list of phases has no other structure of this formula, so none was compared."], "structure": {"cell": {"a": 3.712, "b": 4.965, "c": 6.409}, "sites": [["Ni", "2g", 0, 0.2419, 0], ["Ni", "2h", 0.5, 0.2493, 0.4805], ["Ge", "1a", 0, 0, 0.6457], ["Ge", "1b", 0, 0.5, 0.3238], ["Ge", "1c", 0.5, 0, 0.1627], ["Te", "1d", 0.5, 0.5, 0.8246]], "relaxed_in": "r²SCAN", "before_relaxation": {"source": "a calculated one from the Open Quantum Materials Database", "space_group": "Pm", "cell": {"a": 5.401, "b": 3.663, "c": 6.039, "beta": 90.13}, "sites": [["Ni", "1a", 0, 0, 0], ["Ni", "1a", 0.4656, 0, 0.121], ["Ni", "1b", 0.4684, 0.5, 0.5403], ["Ni", "1b", 0.9781, 0.5, 0.6292], ["Ge", "1a", 0.1928, 0, 0.435], ["Ge", "1a", 0.6738, 0, 0.7369], ["Ge", "1b", 0.2857, 0.5, 0.9113], ["Te", "1b", 0.7822, 0.5, 0.2331]]}}, "values": {"formation_energy_eV_per_atom": -0.192, "energy_above_hull_meV_per_atom": 66, "cohesive_energy_eV_per_atom": 4.26, "band_gap_eV": 0.0, "states_at_fermi_level_per_eV_per_atom": 0.62, "unenhanced_sommerfeld_coefficient_mJ_per_K2_per_mol_of_atoms": 1.46, "density_g_per_cm3": 8.16, "volume_Å3_per_atom": 14.77, "magnetic_order": "none", "formation_energy_with_spin_orbit_eV_per_atom": -0.189, "band_gap_with_spin_orbit_eV": 0.0, "states_at_fermi_level_with_spin_orbit_per_eV_per_atom": 0.62, "dimensions_of_bonding": 3, "is_polar": true, "nearest_neighbours_Å": {"Ni–Ge": 2.38, "Ni–Ni": 2.4, "Ni–Te": 2.52}, "neighbours": {"Ni1": "2 Ni at 2.40 and 2.56 Å, 4 Ge (3 at 2.44 and 1 at 2.57 Å) and 2 Te at 2.52 Å", "Ni2": "5 Ge (1 at 2.38, 2 at 2.45 and 2 at 2.47 Å), 2 Ni at 2.48 and 2.49 Å and 1 Te at 2.53 Å", "Ge1": "6 Ni (4 at 2.47 and 2 at 2.57 Å)", "Ge2": "6 Ni (2 at 2.44 and 4 at 2.45 Å)", "Ge3": "6 Ni (2 at 2.38 and 4 at 2.44 Å)", "Te": "6 Ni (4 at 2.52 and 2 at 2.53 Å)"}, "shortest_distances_of_other_pairs_Å": {"Ge–Ge": 3.23}, "lowest_mixture_of_other_formulas": [{"formula": "NiGe", "space_group": "Pnma", "share_of_atoms": 0.625, "formation_energy_eV_per_atom": -0.263, "structure_is_from": "the Materials Project"}, {"formula": "Ni3GeTe2", "space_group": "P6_3/mmc", "share_of_atoms": 0.375, "formation_energy_eV_per_atom": -0.25, "structure_is_from": "OQMD"}], "energy_above_that_mixture_meV_per_atom": 66}, "notes_on_the_results": {"notes": ["DFT reaches this structure both by itself and after a learned potential has taken the relaxation's first steps. No distortion of lower symmetry was looked for, except any that an order of spins or orbitals brings, so the crystal may be unstable against one.", "The crystal's relaxation began in space group Pm with 8 atoms in the primitive cell, and ended within 0.03 Å of the higher symmetry of space group Pmm2.", "No lower state came from starting with parallel or opposed spins."]}, "run_times": {"relaxation_and_ground_state": ["The learned potential PET-OMat, first guess at the structure, which DFT may not use (8 atoms): 9 s on 4 vCPUs (Intel Xeon).", "r²SCAN single point, 11 runs (8 atoms): from 14 s (280 k-points, light settings) to 62 s (280 k-points, spin-polarised, light settings) on 4 vCPUs (AMD EPYC), summing to 5.6 min.", "r²SCAN single point, 2 runs (16 atoms, spin-polarised, light settings): 14 s (144 k-points) and 17 s (150 k-points) on 16 vCPUs (AMD EPYC).", "r²SCAN relaxation, 3 runs (8 atoms): from 16 s (300 k-points, 6 steps) to 28 s (700 k-points, 6 steps) on 16 vCPUs, summing to 64 s.", "r²SCAN relaxation, 2 runs (8 atoms): 14 s (120 k-points, 3 steps) and 24 s (128 k-points, 7 steps) on 4 vCPUs (AMD EPYC).", "r²SCAN single point with band energies (8 atoms, 378 k-points, bands at 484 k-points): 16 s on 16 vCPUs (AMD EPYC).", "r²SCAN single point with density of states (8 atoms, 160 k-points, 1,280-point k-mesh for the density of states): 17 s on 16 vCPUs (AMD EPYC).", "r²SCAN+SOC single point with density of states (8 atoms, 160 k-points, 1,280-point k-mesh for the density of states): 40 s on 16 vCPUs (AMD EPYC).", "Together these used 70 vCPU-minutes."]}}